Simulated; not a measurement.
{"material": "amorphous SiO₂/largely crystalline HfO₂ with an oxide layer of 50% Ce and 50% Po", "family": "dipole layers between amorphous silica and largely crystalline hafnia", "design": {"dopant": "Ce", "codopant": "Po", "share": 50}, "added_cations_1e14_per_cm2": {"Ce": 3.63, "Po": 3.63}, "method": "Learned potentials made this structure. NEP89 quenched the two films, and PET-MAD relaxed them, and then, with every mass set to 25 u, melted the middle of the stack at 5000 K, held it at 3200 K for 4.5 ps, cooled it to 1400 K in 9 ps and then to 100 K, and relaxed it. r²SCAN at 500 eV (PAW, Γ point, dipole correction) then relaxed it for up to 12 steps, towards 0.12 eV/Å. Atoms tagged 0 stayed where the potentials put them, and those tagged 2 moved as one body. The undoped stacks' and crystalline oxides' values were calculated beforehand in the DFT code, with the same PAW files. A threshold shift is the vacuum step of a blank, which is the same stack with a layer of HfO₂, less this stack's.", "check_against_measurements": "This method missed its check: for six elements, differences between mean shifts were 0.32 V off, where 0.25 was allowed and predicting no change gives 0.44. That supports a large change's direction, and not its size. The other quantities are unchecked. No measured shift was compared for Ce. No measured shift was compared for Po.", "limits": "There is no silicon channel, gate metal or fixed charge, and the layer was put at the interface by hand. The potentials have no explicit long-range electrostatics. PET-MAD's energies favour large dipoles more than r²SCAN's do, so it probably exaggerates differences between layers. The slab's free faces can set its gap. The melt's height is fixed by an assumed volume for each oxide, which the added thickness mostly repeats.", "note": "This is one small glass. Its step scatters from glass to glass by 0.6 to 1.2 V, depending on the layer, so only the mean of many is a prediction. A state's shares are as the DFT code divides it among the atoms, and another division would give other shares.", "zero_of_the_shifts": "The blank only adds HfO₂ to HfO₂, which should shift nothing, yet its vacuum step lies 0.26 ± 0.05 V from that of the stack with no layer, for an unknown cause. So the zero of these shifts is unsure by about that much, and those from the blank were mostly more negative than the measured ones.", "threshold_shift_of_all_cells_V": {"mean": -0.741, "standard_error": 0.06, "cells": 122, "mean_from_the_stack_with_no_layer": -0.474}, "r2SCAN": {"vacuum_step_hafnia_less_silica_eV": -1.016, "slab_gap_eV": 1.241, "highest_filled_state_shares": {"Si": 0.0, "O": 0.95, "Hf": 0.05, "Po": 0.0, "Ce": 0.0}, "lowest_empty_state_shares": {"Si": 0.0, "O": 0.03, "Hf": 0.0, "Po": 0.0, "Ce": 0.97}, "threshold_shift_V": -0.901, "largest_force_left_eV_per_angstrom": 0.089, "dopants": {"Ce": {"effective_coordination_number": 5.17, "oxygen_bond_angstrom": 2.216, "share_of_its_oxygens_on_Si": 0.42, "share_of_its_oxygens_on_Hf": 0.32}, "Po": {"effective_coordination_number": 3.77, "oxygen_bond_angstrom": 2.099, "share_of_its_oxygens_on_Si": 0.29, "share_of_its_oxygens_on_Hf": 0.43}}, "Si_O_Si_bridges": 44, "oxygens_on_one_Si": 9, "O_O_bonds": 0}, "structure_from_the_learned_potentials": {"cell_angstrom": [10.5, 10.5, 29.0], "elements": "Si Si O O Si O Si O O O O O Si O O O Si O O O O Si O O Si O O O O O Si O O O O O O Si O O Si O O O Si O O O O O O Si O Si O O O Si O Si Si O Si Si Si Si Si O Si O Si O O O O Hf O Hf O O Hf O O Hf Hf Hf O Hf Hf O Hf O O O O O O O O Hf Hf O O O Hf Hf O Hf O O O O O Hf O O Hf Hf O O O Hf O O O O O Hf O O O Hf Hf O O O O Hf Hf Hf O O O O O Po Ce Po Po O O O O Po O O O Ce O O Ce O O O O Ce O O", "tags": "111011001010100101001111001110011000111011100111001000000111101000000110222122221111121121111222212122212212221121122211112111211122212211212121111111111111111111111111", "positions_angstrom": [[9.141, 7.795, 11.403], [0.642, 3.204, 11.738], [9.62, 7.672, 9.839], [8.092, 8.083, 7.618], [0.095, 2.412, 8.914], [8.483, 9.298, 11.529], [3.524, 4.917, 7.643], [3.116, 3.634, 6.699], [0.245, 0.893, 9.567], [4.098, 6.416, 5.151], [4.295, 3.449, 11.303], [0.769, 2.7, 5.722], [1.569, 0.83, 10.551], [2.774, 8.664, 6.121], [2.64, 6.227, 7.284], [7.468, 3.958, 10.777], [5.498, 5.743, 5.784], [10.334, 3.3, 10.275], [1.29, 6.825, 5.196], [4.812, 10.078, 5.715], [4.149, 8.106, 9.748], [3.252, 4.586, 10.795], [10.111, 7.656, 12.701], [4.64, 0.08, 10.599], [6.309, 0.128, 5.91], [5.06, 5.32, 7.29], [5.708, 5.301, 13.602], [3.681, 6.049, 11.34], [3.271, 4.596, 9.185], [6.863, 2.955, 7.353], [2.055, 2.389, 6.678], [5.185, 2.145, 9.072], [1.709, 9.504, 14.429], [10.346, 6.828, 7.537], [1.585, 2.335, 8.237], [8.13, 5.674, 8.631], [0.04, 3.691, 13.153], [7.409, 2.326, 11.003], [7.697, 1.656, 9.543], [6.619, 6.899, 5.727], [4.245, 5.468, 16.528], [2.897, 1.73, 10.251], [5.414, 7.95, 12.028], [3.594, 10.123, 8.15], [2.75, 7.057, 5.89], [8.1, 6.478, 11.388], [5.938, 6.108, 10.078], [8.412, 1.542, 12.002], [6.418, 1.572, 5.15], [9.166, 7.465, 5.296], [2.172, 9.804, 10.479], [3.431, 10.082, 6.544], [10.021, 4.987, 5.785], [7.791, 7.989, 6.01], [2.642, 0.963, 6.18], [6.151, 4.342, 5.176], [6.517, 0.387, 7.495], [4.832, 7.062, 10.808], [3.887, 5.269, 18.118], [3.629, 9.634, 9.694], [4.523, 1.912, 10.542], [9.66, 3.036, 7.705], [7.44, 5.502, 10.204], [9.029, 7.041, 8.457], [10.364, 6.546, 5.926], [6.956, 3.012, 5.72], [6.589, 1.735, 8.38], [8.534, 3.008, 5.323], [9.867, 3.431, 6.131], [5.939, 1.854, 11.591], [8.353, 0.017, 12.628], [7.341, 9.453, 5.457], [5.959, 7.222, 23.844], [8.352, 8.971, 21.836], [3.152, 0.221, 23.791], [5.467, 3.695, 18.493], [5.63, 1.972, 22.033], [9.768, 0.218, 22.322], [5.959, 0.222, 23.844], [3.102, 8.972, 21.834], [0.225, 7.302, 18.333], [1.783, 0.239, 19.924], [1.728, 3.54, 19.708], [2.917, 1.913, 19.697], [0.303, 3.562, 18.117], [7.103, 8.971, 23.421], [1.642, 7.226, 19.875], [8.169, 1.998, 19.736], [4.517, 7.222, 22.317], [6.944, 3.609, 19.922], [2.995, 8.83, 19.739], [5.284, 6.738, 16.342], [4.092, 7.146, 20.245], [5.63, 5.471, 22.032], [3.101, 1.973, 21.835], [0.71, 0.218, 23.847], [3.101, 5.475, 21.835], [1.054, 3.572, 16.082], [8.4, 3.722, 23.796], [8.089, 5.523, 19.666], [1.855, 5.469, 23.422], [5.959, 3.723, 23.846], [0.38, 8.97, 22.034], [4.398, 1.886, 18.306], [7.104, 5.471, 23.422], [1.854, 1.969, 23.422], [2.987, 6.0, 15.668], [7.104, 1.97, 23.422], [0.709, 3.72, 23.85], [3.15, 3.721, 23.79], [7.038, 7.326, 19.616], [8.89, 6.382, 17.914], [8.351, 1.972, 21.837], [7.042, 7.21, 17.395], [0.825, 7.519, 16.22], [3.151, 7.222, 23.793], [9.767, 7.219, 22.322], [4.518, 3.722, 22.318], [9.498, 3.828, 19.907], [6.631, 5.313, 18.144], [4.248, 9.005, 18.126], [2.696, 5.488, 19.756], [0.379, 5.469, 22.035], [1.635, 8.959, 18.119], [2.874, 3.759, 14.012], [9.518, 7.197, 20.213], [0.379, 1.97, 22.037], [5.48, 0.104, 18.486], [4.244, 3.741, 20.166], [4.316, 0.116, 20.182], [0.711, 7.219, 23.847], [1.856, 8.968, 23.421], [9.767, 3.719, 22.323], [6.903, 2.774, 14.827], [8.4, 7.222, 23.796], [8.4, 0.22, 23.794], [6.969, 0.299, 19.877], [8.125, 9.018, 19.728], [4.519, 0.223, 22.319], [0.324, 0.117, 18.519], [5.629, 8.972, 22.031], [9.533, 0.236, 20.226], [8.351, 5.473, 21.837], [1.04, 5.428, 18.248], [1.062, 1.61, 11.908], [8.253, 2.128, 16.203], [5.031, 3.32, 13.955], [1.313, 4.859, 14.553], [10.29, 8.8, 14.677], [9.001, 3.84, 16.86], [6.871, 1.994, 17.808], [9.55, 1.759, 18.251], [9.538, 9.042, 18.281], [1.802, 1.206, 15.601], [9.568, 0.042, 13.696], [4.89, 4.011, 16.259], [4.597, 8.681, 14.562], [4.845, 10.121, 12.975], [6.899, 9.211, 17.876], [6.943, 10.184, 13.383], [2.983, 8.464, 16.193], [7.735, 7.524, 15.499], [1.584, 1.794, 17.782], [3.292, 0.116, 16.355], [4.116, 1.311, 13.848], [6.268, 7.193, 14.076], [1.814, 4.29, 11.431], [0.182, 0.107, 16.301]]}, "structure_after_r2SCAN": {"cell_angstrom": [10.5, 10.5, 29.0], "elements": "Si Si O O Si O Si O O O O O Si O O O Si O O O O Si O O Si O O O O O Si O O O O O O Si O O Si O O O Si O O O O O O Si O Si O O O Si O Si Si O Si Si Si Si Si O Si O Si O O O O Hf O Hf O O Hf O O Hf Hf Hf O Hf Hf O Hf O O O O O O O O Hf Hf O O O Hf Hf O Hf O O O O O Hf O O Hf Hf O O O Hf O O O O O Hf O O O Hf Hf O O O O Hf Hf Hf O O O O O Po Ce Po Po O O O O Po O O O Ce O O Ce O O O O Ce O O", "tags": "111011001010100101001111001110011000111011100111001000000111101000000110222122221111121121111222212122212212221121122211112111211122212211212121111111111111111111111111", "positions_angstrom": [[9.123, 7.699, 11.374], [0.616, 3.07, 11.688], [9.627, 7.633, 9.834], [8.092, 8.083, 7.618], [0.086, 2.358, 8.879], [8.44, 9.177, 11.539], [3.524, 4.917, 7.643], [3.116, 3.634, 6.699], [0.25, 0.811, 9.473], [4.098, 6.416, 5.151], [4.27, 3.346, 11.235], [0.769, 2.7, 5.722], [1.554, 0.72, 10.482], [2.774, 8.664, 6.121], [2.64, 6.227, 7.284], [7.473, 3.888, 10.745], [5.498, 5.743, 5.784], [10.28, 3.186, 10.258], [1.29, 6.825, 5.196], [4.812, 10.078, 5.715], [4.109, 8.005, 9.663], [3.222, 4.499, 10.77], [10.128, 7.48, 12.61], [4.639, -0.027, 10.564], [6.309, 0.128, 5.91], [5.06, 5.32, 7.29], [5.787, 5.035, 13.269], [3.656, 5.969, 11.314], [3.257, 4.561, 9.168], [6.863, 2.955, 7.353], [2.055, 2.389, 6.678], [5.17, 2.093, 9.05], [1.767, 9.134, 14.153], [10.346, 6.828, 7.537], [1.585, 2.335, 8.237], [8.13, 5.674, 8.631], [0.009, 3.538, 13.1], [7.429, 2.255, 10.979], [7.715, 1.609, 9.515], [6.619, 6.899, 5.727], [4.379, 5.101, 16.252], [2.89, 1.612, 10.215], [5.481, 7.84, 11.847], [3.594, 10.123, 8.15], [2.75, 7.057, 5.89], [8.038, 6.414, 11.351], [5.893, 5.963, 9.99], [8.415, 1.436, 11.962], [6.418, 1.572, 5.15], [9.166, 7.465, 5.296], [2.155, 9.694, 10.425], [3.431, 10.082, 6.544], [10.021, 4.987, 5.785], [7.791, 7.989, 6.01], [2.642, 0.963, 6.18], [6.151, 4.342, 5.176], [6.517, 0.387, 7.495], [4.802, 6.942, 10.692], [4.043, 4.851, 17.825], [3.614, 9.545, 9.651], [4.508, 1.799, 10.502], [9.66, 3.036, 7.705], [7.415, 5.422, 10.152], [9.029, 7.041, 8.457], [10.364, 6.546, 5.926], [6.956, 3.012, 5.72], [6.589, 1.735, 8.38], [8.534, 3.008, 5.323], [9.867, 3.431, 6.131], [5.945, 1.773, 11.532], [8.343, -0.08, 12.614], [7.341, 9.453, 5.457], [6.047, 6.728, 23.481], [8.439, 8.477, 21.474], [3.239, -0.273, 23.428], [5.575, 3.23, 18.166], [5.718, 1.478, 21.67], [9.856, -0.276, 21.959], [6.046, -0.272, 23.481], [3.189, 8.478, 21.471], [0.31, 6.813, 18.007], [1.88, -0.24, 19.587], [1.817, 3.07, 19.388], [3.019, 1.446, 19.344], [0.418, 3.088, 17.811], [7.19, 8.477, 23.058], [1.737, 6.764, 19.533], [8.259, 1.52, 19.377], [4.605, 6.728, 21.954], [7.033, 3.128, 19.593], [3.101, 8.348, 19.388], [5.478, 6.293, 15.992], [4.192, 6.673, 19.876], [5.718, 4.977, 21.669], [3.189, 1.479, 21.472], [0.797, -0.276, 23.484], [3.189, 4.981, 21.472], [1.235, 3.139, 15.829], [8.487, 3.228, 23.433], [8.188, 5.028, 19.322], [1.942, 4.975, 23.059], [6.046, 3.229, 23.483], [0.467, 8.476, 21.671], [4.503, 1.431, 17.949], [7.192, 4.977, 23.059], [1.942, 1.475, 23.059], [3.088, 5.704, 15.49], [7.191, 1.476, 23.059], [0.797, 3.226, 23.487], [3.237, 3.227, 23.427], [7.16, 6.852, 19.232], [9.015, 5.87, 17.552], [8.438, 1.478, 21.475], [7.195, 6.738, 17.068], [0.823, 7.077, 15.847], [3.238, 6.728, 23.43], [9.854, 6.725, 21.959], [4.606, 3.228, 21.955], [9.586, 3.363, 19.549], [6.76, 4.825, 17.789], [4.332, 8.538, 17.74], [2.787, 5.025, 19.418], [0.466, 4.975, 21.672], [1.733, 8.482, 17.762], [2.931, 3.615, 13.768], [9.62, 6.702, 19.844], [0.466, 1.476, 21.674], [5.572, -0.357, 18.115], [4.331, 3.251, 19.811], [4.417, -0.371, 19.802], [0.798, 6.725, 23.484], [1.943, 8.474, 23.058], [9.854, 3.225, 21.96], [6.995, 2.482, 14.528], [8.488, 6.728, 23.434], [8.488, -0.274, 23.432], [7.053, -0.165, 19.511], [8.213, 8.568, 19.373], [4.606, -0.271, 21.956], [0.42, -0.35, 18.203], [5.717, 8.478, 21.668], [9.609, -0.261, 19.862], [8.438, 4.979, 21.474], [1.17, 4.966, 17.895], [1.035, 1.474, 11.845], [8.324, 1.734, 15.816], [5.068, 3.068, 13.675], [1.35, 4.584, 14.452], [10.325, 8.539, 14.556], [9.159, 3.389, 16.468], [6.989, 1.553, 17.455], [9.672, 1.305, 17.923], [9.627, 8.567, 17.913], [1.943, 0.836, 15.311], [9.55, -0.103, 13.672], [4.944, 3.624, 15.925], [4.698, 8.285, 14.334], [4.848, 9.867, 12.896], [6.999, 8.749, 17.522], [6.923, 10.11, 13.363], [3.051, 8.082, 15.876], [7.899, 7.174, 15.175], [1.72, 1.335, 17.484], [3.473, -0.24, 15.974], [3.997, 1.092, 13.554], [6.421, 6.868, 13.768], [1.776, 4.174, 11.364], [0.346, -0.286, 16.042]]}, "run_times": ["melt and quench of 2 cells with the learned potential PET-MAD, 64 runs (168 atoms): 2,161 to 6,933 s each on 4 vCPUs (AMD EPYC, Intel Xeon).", "r²SCAN relaxation, 127 runs (168 atoms): 713 to 6,654 s each on 16 vCPUs (AMD EPYC, Intel Xeon).", "HSE06 single point, 4 runs (168 atoms): 959 to 1,657 s each on 16 vCPUs (AMD EPYC, Intel Xeon).", "r²SCAN relaxation, with no result as it passed its time limit: 21,604 s on 16 vCPUs (Intel Xeon)."]}